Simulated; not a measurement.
{"series": "Films of Pd2B (space group Pnnm) with diffuse faces", "what_changes": "the face and the current's direction", "about": "These values are gathered from the members' own records, and the series may have further members that aren't given here. A pair of members is compared in the methods that have both. The methods disagree on it if two put it in opposite orders, each by more than any stated margin, and it's otherwise too close to tell if one is within that margin. Signs are counted likewise. A percentage is null where the mean size is within the margin. Agreement between methods doesn't show that they're right.", "quantities": [{"quantity": "the resistivity at 10 nm and 295 K, in µΩ cm", "methods_and_checks": ["Plane-wave PAW DFT, on perfect crystals, each at its functional's own 0 K lattice. Each film or square line is a flawless single crystal at 295 K, with the bulk's bands, and with walls that are assumed to scatter every electron diffusely. Grain boundaries, liners, surface states and confinement are left out, so the narrowest widths only show that model's limit. It's solved in the relaxation-time approximation, in which each state takes the transport time of the nearest patch of the Fermi surface in the bulk's full Boltzmann solution for scattering by phonons. A mean is over 192 evenly spread orientations, as for long grains in series. This model passed its lab check on elemental metals' films. With diffuse faces the main method differed from 16 measured rises in resistivity of thin single-crystal films, of 6 elemental metals and nearly all from one laboratory, by 39% on average (12 too low), where our limit for passing is 50%, and gave about half of the one magnet's. It differed from 12 less certain values by a factor of 1.5 on average. An earlier study of this model missed a stricter limit on more films. Lines are unchecked. No compound has a firm check. The indices count a conventional cell whose a, b and c are 4.71, 5.14 and 3.15 Å."], "members": [{"member": "(001), with the current along [100]", "r²SCAN": 13.3, "PBEsol": 13.0, "RPBE": 13.9, "r²SCAN with spin–orbit coupling": 13.6}, {"member": "(001), with the current at right angles to [100]", "r²SCAN": 10.9, "PBEsol": 10.6, "RPBE": 11.3, "r²SCAN with spin–orbit coupling": 11.1}, {"member": "(100), with the current along [001]", "r²SCAN": 32.0, "PBEsol": 32.1, "RPBE": 32.7, "r²SCAN with spin–orbit coupling": 31.9}, {"member": "(100), with the current at right angles to [001]", "r²SCAN": 12.6, "PBEsol": 12.2, "RPBE": 12.9, "r²SCAN with spin–orbit coupling": 12.8}, {"member": "(010), with the current along [001]", "r²SCAN": 43.9, "PBEsol": 43.8, "RPBE": 43.5, "r²SCAN with spin–orbit coupling": 43.4}, {"member": "(010), with the current at right angles to [001]", "r²SCAN": 20.6, "PBEsol": 20.0, "RPBE": 21.1, "r²SCAN with spin–orbit coupling": 20.8}, {"member": "(110), with the current along [001]", "r²SCAN": 37.5, "PBEsol": 37.5, "RPBE": 37.7, "r²SCAN with spin–orbit coupling": 37.3}, {"member": "(110), with the current at right angles to [001]", "r²SCAN": 12.7, "PBEsol": 12.4, "RPBE": 13.2, "r²SCAN with spin–orbit coupling": 13.1}, {"member": "(101), with the current along [010]", "r²SCAN": 12.0, "PBEsol": 11.6, "RPBE": 12.3, "r²SCAN with spin–orbit coupling": 12.2}, {"member": "(101), with the current at right angles to [010]", "r²SCAN": 22.0, "PBEsol": 21.5, "RPBE": 22.4, "r²SCAN with spin–orbit coupling": 22.5}, {"member": "(011), with the current along [100]", "r²SCAN": 15.2, "PBEsol": 14.8, "RPBE": 15.7, "r²SCAN with spin–orbit coupling": 15.4}, {"member": "(011), with the current at right angles to [100]", "r²SCAN": 16.2, "PBEsol": 15.8, "RPBE": 16.6, "r²SCAN with spin–orbit coupling": 16.5}, {"member": "(111), with the current along [10-1]", "r²SCAN": 21.6, "PBEsol": 21.2, "RPBE": 22.0, "r²SCAN with spin–orbit coupling": 22.0}, {"member": "(111), with the current at right angles to [10-1]", "r²SCAN": 13.9, "PBEsol": 13.5, "RPBE": 14.3, "r²SCAN with spin–orbit coupling": 14.1}], "agreement": {"margin": 0.2, "all methods": {"on_each_member's_sign": {"agree": 14, "disagree": 0}, "on_each_pair's_order": {"agree": 90, "disagree": 0, "too_close_to_tell": 1}}, "PBEsol against r²SCAN": {"on_each_member's_sign": {"agree": 14, "disagree": 0}, "on_each_pair's_order": {"agree": 90, "disagree": 0, "too_close_to_tell": 1}, "mean_difference": -0.314, "mean_absolute_difference_as_percent_of_the_mean_size": 1.6, "mean_absolute_difference_in_changes_between_members_as_percent_of_their_mean_size": 1.9}, "RPBE against r²SCAN": {"on_each_member's_sign": {"agree": 14, "disagree": 0}, "on_each_pair's_order": {"agree": 90, "disagree": 0, "too_close_to_tell": 1}, "mean_difference": 0.371, "mean_absolute_difference_as_percent_of_the_mean_size": 2.1, "mean_absolute_difference_in_changes_between_members_as_percent_of_their_mean_size": 2.2}, "r²SCAN with spin–orbit coupling against r²SCAN": {"on_each_member's_sign": {"agree": 14, "disagree": 0}, "on_each_pair's_order": {"agree": 90, "disagree": 0, "too_close_to_tell": 1}, "mean_difference": 0.164, "mean_absolute_difference_as_percent_of_the_mean_size": 1.4, "mean_absolute_difference_in_changes_between_members_as_percent_of_their_mean_size": 2.5}}}]}